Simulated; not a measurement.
{"material": "ZnO with Be on 8.33% of the cation sites, as a (0001) film at -1% biaxial strain", "series": ["ZnO with 4 Be on cation sites, in a cell of 48 formula units, as a film: the strain changes", "ZnO with 4 X on cation sites, in a cell of 48 formula units, as a film at -1% strain: the element X changes", "ZnO with n Be on cation sites, in a cell of 48 formula units, as a film at -1% strain: the number n changes"], "method": "Plane-wave PAW DFT in our DFT code, with static nuclei, in a neutral periodic cell of 48 formula units, Zn44Be4O48. Structures were searched with the learned potential PET-MAD, which also proposed the steps, and relaxed on r²SCAN+rVV10's forces at the k-point (¼, ¼, ¼). Values in r²SCAN, PBEsol and LDA are each relaxed again in that functional, on its own lattice, and HSE06's are single points on the r²SCAN+rVV10 structures. Energies, gaps and charges are taken on four k-points that include Γ, after a search for lower electronic states, which also tries spin in the main method, and in the others if the gap is narrow. A gap is between the last filled and the first empty level there, a defect's included. The smooth cutoff is centred at 570 eV, or 510 eV in HSE06. The film is a bulk cell with no surfaces, whose plane is held at this strain from the same composition's stress-free wurtzite phase (positive is tensile). Its height is free. The cations are in one fixed quasi-random arrangement. Coordinations are Hoppe's effective ones, with their weighted bond lengths. The layered structure is the wurtzite's own cell, relaxed with each column's mean buckling held at zero, so it needn't be a minimum. Two cells' levels are lined up by the mean electrostatic potential at their O atoms. There is no vibrational, surface or interface energy.", "known_errors": ["The checks against measurements give mean differences, for r²SCAN+rVV10 unless another method is named. Our marks were set beforehand. A value's is in brackets, and changes between compositions or stresses have to be within 50% of their size, with 80% going the right way.", "The lattice constant a, against AlScN and GaScN films: 0.8% off on 13 values (mark 1%); the changes are 31% off; 9 of 9 go the right way. This met our marks.", "The ratio c/a, against AlScN, AlBN, GaScN and ZnMgO films: 0.9% off on 20 values (mark 1.5%); the changes are 33% off; 12 of 12 go the right way. This met our marks.", "The HSE06 gap, against AlScN, AlBN, AlYN and ZnMgO films: 12% off on 13 values (mark 10%); the changes are 39% off; 7 of 8 go the right way. This missed our marks.", "The dopant's share past which rock salt is lower than wurtzite, against where it first appears in films: 33% off on 4 values (mark 25%). This missed our marks. It's 49% against 35 to 40% in AlScN, 37% against 58% in ZnMgO, and 19% against 30% in AlCrN.", "Other dopants weren't checked, nor the effects of vacancies or strain.", "VASP's r²SCAN+rVV10 differs by 1% on 7 energies (of 339 meV per formula unit on average).", "In undoped crystals, on 33 energies (of 350 meV per formula unit on average), the differences from the RPA are 3% for r²SCAN+rVV10, 5% for r²SCAN, 9% for PBEsol, 6% for LDA and 4% for HSE06.", "A doped cell's stress-free phases are searched twice, the second time harder. So a lower form may remain.", "Another quasi-random arrangement of the dopants changed 36 energies between phases by 5% on average, and 27 meV per formula unit at most."], "energy_over_the_wurtzite_phase_meV_per_formula_unit": {"layered hexagonal (held flat)": {"r²SCAN+rVV10": 292.7, "r²SCAN": 281.6, "PBEsol": 278.7, "LDA": 307.2, "HSE06": 303.1, "methods_agree_on_the_sign": "yes"}}, "lowest_of_these": {"r²SCAN+rVV10": "wurtzite", "r²SCAN": "wurtzite", "PBEsol": "wurtzite", "LDA": "wurtzite", "HSE06": "wurtzite"}, "changes": {"from": "ZnO with Be on 8.33% of the cation sites, as a (0001) film at 0% biaxial strain", "the layered hexagonal (held flat) phase's energy over the wurtzite phase's, in meV per formula unit": {"r²SCAN+rVV10": 46.6, "r²SCAN": 42.0, "PBEsol": 38.5, "LDA": 43.5, "HSE06": 38.9, "methods_agree_on_the_sign": "yes"}, "the wurtzite phase's gap, in eV": {"r²SCAN+rVV10": -0.01, "r²SCAN": -0.01, "PBEsol": -0.02, "LDA": -0.01, "HSE06": -0.01, "methods_agree_on_the_sign": "too close to tell"}, "the wurtzite phase's last filled and first empty levels, in eV": {"HSE06": [0.04, 0.04]}}, "phases": {"wurtzite": {"search": "PET-MAD relaxed 17 starts, of which 17 kept this phase, and r²SCAN+rVV10 refined 1.", "r²SCAN+rVV10": {"a_A": 3.146, "c_A": 5.174, "c_over_a": 1.644, "mean_u": 0.3745, "least_and_most_buckling_of_a_column_A": [0.61, 0.78], "volume_per_cation_site_A3": 22.18, "by_element": {"Zn": {"coordination": 4.0, "bond_A": 1.958, "bader_charge_e": 1.29}, "Be": {"coordination": 4.0, "bond_A": 1.682, "bader_charge_e": 1.76}, "O": {"coordination": 3.8, "bond_A": 1.915, "bader_charge_e": -1.33}}, "mean_stress_in_the_plane_GPa": -2.4}, "r²SCAN": {"a_A": 3.156, "c_A": 5.186}, "PBEsol": {"a_A": 3.15, "c_A": 5.189}, "LDA": {"a_A": 3.11, "c_A": 5.131}, "gap_eV": {"r²SCAN+rVV10": 1.46, "r²SCAN": 1.5, "PBEsol": 0.95, "LDA": 1.06, "HSE06": 2.8}}, "layered hexagonal (held flat)": {"r²SCAN+rVV10": {"a_A": 3.146, "c_A": 5.064, "c_over_a": 1.61, "mean_u": 0.5, "least_and_most_buckling_of_a_column_A": [0.0, 0.0], "volume_per_cation_site_A3": 21.71, "by_element": {"Zn": {"coordination": 3.3, "bond_A": 1.881, "bader_charge_e": 1.3}, "Be": {"coordination": 3.0, "bond_A": 1.527, "bader_charge_e": 1.75}, "O": {"coordination": 2.9, "bond_A": 1.805, "bader_charge_e": -1.33}}, "mean_stress_in_the_plane_GPa": -19.1}, "r²SCAN": {"a_A": 3.156, "c_A": 5.141}, "PBEsol": {"a_A": 3.15, "c_A": 5.186}, "LDA": {"a_A": 3.11, "c_A": 5.092}, "gap_eV": {"r²SCAN+rVV10": 1.58, "r²SCAN": 1.59, "PBEsol": 1.1, "LDA": 1.23, "HSE06": 2.99}, "last_filled_and_first_empty_levels'_shifts_from_the_wurtzite_phase_eV": {"HSE06": [0.13, 0.32]}}}, "r²SCAN+rVV10_structure_of_the_wurtzite_phase": {"cell_A": [[9.439, 0.0, 0.0], [0.0, 10.9, 0.0], [0.0, 0.0, 10.347]], "fractional_positions": {"Zn": "0.0008 0.9967 0.0008; 0.1689 0.2511 0.0021; 0.9982 0.1663 0.2480; 0.1729 0.4179 0.2590; 0.0064 0.9989 0.5001; 0.1749 0.2475 0.4978; 0.9999 0.1656 0.7519; 0.1766 0.4182 0.7408; 0.0015 0.4987 0.0007; 0.1705 0.7508 0.0017; 0.9960 0.6687 0.2487; 0.1715 0.9184 0.2597; 0.0091 0.5013 0.5001; 0.1768 0.7488 0.5005; 0.9992 0.6686 0.7531; 0.1747 0.9174 0.7429; 0.3343 0.0012 0.9994; 0.4973 0.2597 0.9922; 0.3397 0.1641 0.2557; 0.5004 0.4246 0.2549; 0.4920 0.2539 0.5047; 0.3379 0.1669 0.7430; 0.3362 0.4980 0.9912; 0.5002 0.7495 0.0092; 0.3386 0.6611 0.2574; 0.5002 0.9116 0.2573; 0.4972 0.7470 0.4920; 0.3396 0.6552 0.7438; 0.4955 0.9154 0.7444; 0.6635 0.0006 0.9996; 0.8326 0.2522 0.0008; 0.6639 0.1695 0.2494; 0.8279 0.4263 0.2511; 0.6581 0.0022 0.5001; 0.8339 0.2526 0.4998; 0.6619 0.1739 0.7497; 0.8261 0.4203 0.7492; 0.6565 0.5004 0.0009; 0.8277 0.7470 0.0082; 0.8284 0.9106 0.2516; 0.6559 0.5031 0.4989; 0.8277 0.7465 0.4944; 0.6616 0.6596 0.7497; 0.8295 0.9138 0.7497", "Be": "0.3357 0.9990 0.5007; 0.4986 0.4178 0.7391; 0.3392 0.4953 0.5035; 0.6643 0.6660 0.2505", "O": "0.9994 0.9944 0.1914; 0.1709 0.2496 0.1922; 0.0024 0.1684 0.4368; 0.1918 0.4236 0.4504; 0.9996 0.9969 0.6886; 0.1665 0.2482 0.6856; 0.0000 0.1660 0.9414; 0.1664 0.4162 0.9305; 0.0044 0.4989 0.1907; 0.1716 0.7501 0.1929; 0.0042 0.6709 0.4374; 0.1906 0.9241 0.4493; 0.0001 0.4999 0.6891; 0.1712 0.7458 0.6891; 0.9988 0.6689 0.9428; 0.1687 0.9170 0.9324; 0.3373 0.9979 0.1863; 0.4990 0.2584 0.1834; 0.3374 0.1440 0.4455; 0.4780 0.4238 0.4423; 0.3364 0.0031 0.6625; 0.4989 0.2723 0.6934; 0.3341 0.1669 0.9321; 0.4987 0.4207 0.9048; 0.3337 0.4997 0.1784; 0.5182 0.7395 0.2002; 0.3346 0.6402 0.4480; 0.4783 0.9229 0.4465; 0.3547 0.4883 0.6699; 0.5012 0.7487 0.6799; 0.3361 0.6675 0.9335; 0.4985 0.9137 0.9340; 0.6636 0.0003 0.1896; 0.8316 0.2564 0.1900; 0.6613 0.1723 0.4385; 0.8322 0.4234 0.4409; 0.6641 0.0047 0.6888; 0.8340 0.2516 0.6881; 0.6645 0.1686 0.9386; 0.8285 0.4206 0.9393; 0.6626 0.5219 0.1928; 0.8102 0.7377 0.1983; 0.6632 0.6660 0.4130; 0.8311 0.9192 0.4406; 0.6443 0.4894 0.6885; 0.8283 0.7451 0.6836; 0.6636 0.6668 0.9360; 0.8314 0.9138 0.9398"}}, "run_times": ["one phase's search with PET-MAD, and its r²SCAN+rVV10 relaxations in our DFT code, 2 runs (96 atoms): 80 to 109 s each on 8 vCPUs (AMD EPYC).", "one phase's r²SCAN+rVV10 relaxations in our DFT code as a clamped film, with starts and steps from PET-MAD (96 atoms): 197 s on 8 vCPUs (Intel Xeon).", "one route's r²SCAN+rVV10 relaxations and elastic bands in our DFT code, with starts and steps from PET-MAD (96 atoms): 784 s on 8 vCPUs (AMD EPYC 9755).", "r²SCAN+rVV10 single points in our DFT code, with a search for lower electronic states and Bader charges (96 atoms): 390 s on 8 vCPUs (AMD EPYC 9755).", "the phases, bands and saddle relaxed again in r²SCAN, in our DFT code, with steps from PET-MAD (96 atoms): 701 s on 8 vCPUs (AMD EPYC 9755).", "r²SCAN single points in our DFT code, with a search for lower electronic states (96 atoms): 142 s on 8 vCPUs (AMD EPYC 9755).", "the phases, bands and saddle relaxed again in PBEsol, in our DFT code, with steps from PET-MAD (96 atoms): 515 s on 8 vCPUs (AMD EPYC 9755).", "PBEsol single points in our DFT code, with a search for lower electronic states (96 atoms): 66 s on 8 vCPUs (AMD EPYC 9755).", "the phases, bands and saddle relaxed again in LDA, in our DFT code, with steps from PET-MAD (96 atoms): 601 s on 8 vCPUs (AMD EPYC 9755).", "LDA single points in our DFT code, with a search for lower electronic states (96 atoms): 97 s on 8 vCPUs (AMD EPYC 9755).", "HSE06 single points in our DFT code, with a search for lower electronic states (96 atoms): 27 s on one H100."]}